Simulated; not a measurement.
{"fragment": "Si", "formula": "Si", "face": "IrAl(110)", "about": "Part of a survey of atoms and small clusters of C, B, Si and P, some with N or O, which a precursor or co-reactant might leave in the thermal atomic layer deposition of IrAl on itself. The slab was cut from the crystal at rev-vdW-DF2's lattice (a = 3.006 Å), and is 6.5 Å thick, with its lowest 50% of atoms held and Al and Ir outermost. In rev-vdW-DF2 it had the lowest surface energy, by only 1 to 3%, of 8 endings of 5 low-index faces that aren't polar, each in its smallest cell, at chemical potentials midway between those of the film's equilibria with its two neighbouring solids. In rev-vdW-DF2's tests of this slab with Cl, CO and an adatom, a finer k-mesh than the energies' moved an energy of adsorption by up to 0.04 eV (2.2%), a wider cell (where the site was the same) by 0.02 eV (1.0%), and more held layers by 0.08 eV (4.1%), where the percentages are of those energies' mean size.", "method": "Plane-wave PAW DFT. rev-vdW-DF2 made the structures and vibrations, from starts that learned potentials proposed, and r²SCAN+rVV10, optB88-vdW and RPBE are single points on those structures. optB88-vdW is close kin to rev-vdW-DF2, so their agreement shows little, and RPBE has no dispersion, so it binds large fragments too weakly. A star marks what is adsorbed. Each fragment is alone in its cell on a clean face, where a film that grows is crowded and rough. Energies are electronic, with no zero-point energy unless they say so. The slab is Al32Ir32, with its lowest 32 atoms held, in a cell of 1.02 nm² by 22.5 Å, with a dipole correction. Its k-mesh is 2×2 shifted for structures and 3×3 for energies, which are extrapolated from a Gaussian smearing of 0.2 eV. Each energy had a search for lower electronic states. rev-vdW-DF2's also tested for a magnet, and the other methods have spin only where it found one. Free molecules and solids were relaxed in rev-vdW-DF2 too, in cells and meshes of their own, and each method has one cutoff for them and the slab. Atoms count as bonded within 1.22 times the sum of their covalent radii plus 0.1 Å, and hollows of different stacking aren't told apart. Wavenumbers are with the slab held still, so by the reduced mass the stretch of a bond to one of its atoms is too low, by up to about half where that atom is much the lighter.", "search": "The learned potential PET-MAD relaxed 32 starts, which were made by docking it at random sites. Another learned potential relaxed 48 more starts. DFT relaxed 2 of the proposed structures.", "known_errors": ["Against 9 binding energies of H, O and small molecules on Ru, Rh and Ir, derived from measurements, the mean absolute error was 0.33 eV (29% of the mean size) in rev-vdW-DF2, 0.49 (43%) in r²SCAN+rVV10, 0.33 (29%) in optB88-vdW and 0.29 (25%) in RPBE. In rev-vdW-DF2, all of them were too strong. RPBE's error is mostly that of NH₃ and two alkanes, which it binds too weakly or not at all. In rev-vdW-DF2, 7 differences between them of over 0.2 eV (0.61 on average) were 25% off, and 100% had the right sign. So rev-vdW-DF2 missed our pass mark (0.2 eV and 25%, with differences under 50% off and 85% right in sign). Trends between faces are barely tested. No measured case had a halogen, a precursor or a large ligand, or was on Mo or a compound.", "No measured case had B, Si, P, a bare cluster or a C–C scission, and the error in an energy of formation grows with each atom.", "A random 75 early fragments were searched again, about three times as hard and from another seed. In rev-vdW-DF2 that found a state over 0.1 eV lower (3% of a mean formation energy) in 6 of them, by at most 0.8 eV. The larger ones among them had had about 50 to 65 starts on PET-MAD, where later ones have 112."], "formation_energy_eV": {"reaction": "SiH4(g) → Si* + 2 H2(g)", "rev-vdW-DF2": -0.89, "r²SCAN+rVV10": -0.92, "optB88-vdW": -0.75, "RPBE": -0.62, "range": "0.30 eV, 38% of their mean size (0.17 eV without RPBE)", "signs": "agree"}, "in_rev-vdW-DF2": {"bonded": "Si to 2 Al and 2 Ir", "bonds_to_the_slab_Å": {"Si1–Ir(s)": [2.33, 2.33], "Si1–Al(s)": [2.83, 2.85]}, "bader_charge_e": 0.71, "work_function_eV": {"clean": 5.22, "with_it": 5.08}, "d_band_centre_of_the_bonded_atoms_when_clean_eV": -1.69, "largest_move_of_a_slab_atom_Å": 0.15, "wavenumbers_cm-1": "132 249 325", "structure_Å": "Si1 0.00 0.00 1.65; Al(s) -1.83 1.29 -0.10; Al(s) 1.81 -1.28 -0.10; Ir(s) -0.88 -1.22 -0.13; Ir(s) 0.86 1.23 -0.13"}, "run_times": ["a search for a fragment's poses with the learned potential PET-MAD (65 atoms): 36 s on 16 vCPUs (AMD EPYC).", "relaxations with a learned potential, and not DFT (65 atoms): 2 s on one shared H100.", "rev-vdW-DF2 relaxation of a slab, 3 runs (64 to 65 atoms): 18 to 84 s each on 16 vCPUs (AMD EPYC).", "rev-vdW-DF2 single point on a slab, with a search for lower electronic states, 3 runs (64 to 65 atoms): 18 to 173 s each on 16 vCPUs (AMD EPYC).", "r²SCAN+rVV10 single point on a slab, with a search for lower electronic states, 2 runs (64 to 65 atoms): 67 to 86 s each on 16 vCPUs (AMD EPYC).", "optB88-vdW single point on a slab, with a search for lower electronic states, 2 runs (64 to 65 atoms): 24 to 29 s each on 16 vCPUs (AMD EPYC).", "RPBE single point on a slab, with a search for lower electronic states, 2 runs (64 to 65 atoms): 18 to 36 s each on 16 vCPUs (AMD EPYC, Intel Xeon).", "rev-vdW-DF2 force constants of an adsorbate by finite differences in the DFT code (65 atoms): 79 s on 16 vCPUs (AMD EPYC)."]}